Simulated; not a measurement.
{"formula": "C24H24Cl2CuN8O10", "space_group": "P-1", "property": "Bader charges", "method": {"name": "r²SCAN+rVV10, with Bader's analysis of the density", "program": "our DFT code", "known_error": "In our tests on over 100 crystals, our DFT code's and VASP's mean charges of an element differed by 0.01 e in the median, and by about 0.3 e at most, in perchlorates, where our DFT code's match a calculation with all the electrons."}, "notes": ["Sites are numbered by element in the order of the structure's list, and are given only where an element's atoms differ by 0.05 e or more.", "A Bader charge is not an oxidation state: in a salt it's usually smaller, and in an alloy it also counts how the atoms share the space.", "Our own script averages the atoms' charges, and gives any maximum of the density on a bond between two like atoms of a non-metal or metalloid to those atoms.", "The remaining notes are on the crystal's structure and ground state.", "Without a U, the gap in r²SCAN+rVV10 of a compound with moments on an open d shell can be several times too narrow.", "r²SCAN+rVV10 can choose the wrong magnetic order, or give one to a crystal that really has none."], "caution": "The crystal's structure or ground state is in some doubt; see the notes after the results.", "structure": {"cell": {"a": 7.536, "b": 7.578, "c": 12.305, "alpha": 88.35, "beta": 83.86, "gamma": 75.53}, "sites": [["Cu", "1a", 0, 0, 0], ["C", "2i", 0.0131, 0.4073, 0.7748], ["C", "2i", 0.0179, 0.4231, 0.2782], ["C", "2i", 0.0741, 0.5871, 0.6207], ["C", "2i", 0.136, 0.1162, 0.798], ["C", "2i", 0.1958, 0.4298, 0.5717], ["C", "2i", 0.2261, 0.2656, 0.6231], ["C", "2i", 0.2338, 0.9261, 0.7967], ["C", "2i", 0.2645, 0.6612, 0.9002], ["C", "2i", 0.3527, 0.1959, 0.0391], ["C", "2i", 0.3648, 0.8368, 0.715], ["C", "2i", 0.3975, 0.5639, 0.8226], ["C", "2i", 0.4477, 0.6536, 0.729], ["O", "2i", 0.1036, 1.0041, 0.3361], ["O", "2i", 0.2385, 0.0815, 0.0826], ["O", "2i", 0.253, 0.6993, 0.3755], ["O", "2i", 0.3568, 0.942, 0.4423], ["O", "2i", 0.4049, 0.8749, 0.253], ["N", "2i", 0.0188, 0.1822, 0.884], ["N", "2i", 0.0578, 0.6397, 0.1281], ["N", "2i", 0.1365, 0.2556, 0.7252], ["N", "2i", 0.1855, 0.8381, 0.8883], ["H", "2i", 0.0547, 0.7161, 0.5778], ["H", "2i", 0.1094, 0.305, 0.2374], ["H", "2i", 0.2188, 0.5987, 0.9749], ["H", "2i", 0.2663, 0.4393, 0.4914], ["H", "2i", 0.308, 0.3314, 0.0762], ["H", "2i", 0.2928, 0.0117, 0.1439], ["H", "2i", 0.3163, 0.1433, 0.5878], ["H", "2i", 0.3425, 0.2099, 0.9512], ["H", "2i", 0.4038, 0.9068, 0.6423], ["H", "2i", 0.4967, 0.1366, 0.0512], ["H", "2i", 0.4604, 0.4207, 0.8346], ["H", "2i", 0.4495, 0.4203, 0.3326], ["Cl", "2i", 0.2781, 0.88, 0.3529]], "relaxed_in": "r²SCAN+rVV10", "starting_structure": "a measured one from the Crystallography Open Database"}, "values": {"mean_charges_e": {"Cu": 1.19, "C": 0.33, "O": -1.08, "N": -1.03, "H": 0.14, "Cl": 3.31}, "charges_of_unlike_sites_e": {"C1": 0.92, "C2": 0.02, "C3": 0.0, "C4": 1.03, "C5": 0.04, "C6": 0.39, "C7": 0.55, "C8": 0.51, "C9": 0.48, "C10": 0.02, "C11": -0.02, "C12": -0.02, "O1": -1.06, "O2": -1.19, "O3": -1.07, "O4": -1.06, "O5": -1.03, "N1": -0.77, "N2": -0.68, "N3": -1.36, "N4": -1.29, "H1": 0.12, "H2": 0.13, "H3": 0.15, "H4": 0.1, "H5": 0.03, "H6": 0.63, "H7": 0.16, "H8": 0.01, "H9": 0.12, "H10": 0.03, "H11": 0.1, "H12": 0.11}, "mean_basin_volumes_Å3": {"Cu": 9.7, "C": 10.0, "O": 16.7, "N": 12.6, "H": 5.6, "Cl": 5.6}}, "ground_state": {"method": "r²SCAN+rVV10", "program": "our DFT code", "energy_above_hull_meV_per_atom": 493, "magnetic_order": "ferromagnetic", "kind_of_order_is_decided_in_this_method": false}, "notes_on_the_results": {"notes": ["The basins leave out 2% of the cell, where the density is under 0.001 electrons per bohr³.", "The remaining notes are on the crystal's structure and ground state.", "The magnetic order is undecided, since the lowest states are too close to rank with confidence. The spins lie 7.5 Å or more apart and hardly couple, so they would be paramagnetic at all but the lowest temperatures."]}, "run_times": {"this_property": ["Our DFT code, r²SCAN+rVV10 single point with Bader charges (69 atoms, 64 k-points, spin-polarised): 2.0 min on 16 vCPUs (AMD EPYC)."]}}